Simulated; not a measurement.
{"step": "SiFCH3* → CH3* + SiF*", "face": "C54-TiSi₂(131)", "about": "Part of a network of reactions for the thermal atomic layer deposition of TiSi2 on itself. The slab was cut from the crystal at rev-vdW-DF2's lattice (a = 4.805, b = 8.267, c = 8.541 Å), and is 7.5 Å thick, with its lowest 50% of atoms held and Si and Ti outermost. In rev-vdW-DF2 its surface energy is 10% above that of the lowest face that was tried, (111), at chemical potentials midway between those of the film's equilibria with its two neighbouring solids. In rev-vdW-DF2's tests of this slab with Cl, CO and an adatom, a finer k-mesh than the energies' moved an energy of adsorption by up to 0.01 eV (0.8%), a wider cell (where the site was the same) by 0.008 eV (0.5%), and more held layers by 0.01 eV (0.7%), where the percentages are of those energies' mean size. By rev-vdW-DF2's static energies this ending would take up more Si even at the film's Si-poor limit, so a lone fragment here binds to a face that would probably be partly covered. The film is taken to be this form of the crystal, though it may grow in another, or be amorphous.", "method": "Plane-wave PAW DFT in our DFT code. rev-vdW-DF2 made the structures and vibrations, from starts that learned potentials proposed, and r²SCAN+rVV10, optB88-vdW and RPBE are single points on those structures. optB88-vdW is close kin to rev-vdW-DF2, so their agreement shows little, and RPBE has no dispersion, so it binds large fragments too weakly. A star marks what is adsorbed. Each fragment is alone in its cell on a clean face, where a film that grows is crowded and rough. Energies are electronic, with no zero-point energy unless they say so. The slab is Ti24Si48, with its lowest 36 atoms held, in a cell of 1.11 nm² by 25 Å, with a dipole correction. Its k-mesh is 2×2 shifted for structures and 3×3 shifted for energies, which are extrapolated from a Gaussian smearing of 0.2 eV. Each energy had a search for lower electronic states. rev-vdW-DF2's also tested for a magnet, and the other methods have spin only where it found one. Wavenumbers are with the slab held still, so by the reduced mass the stretch of a bond to one of its atoms is too low, by up to about half where that atom is much the lighter. Reactants and products are each at their lowest found, and apart, from runs that aren't among those timed here. Atoms count as bonded within 1.22 times the sum of their covalent radii plus 0.1 Å, and hollows of different stacking aren't told apart.", "search": "The learned potential PET-MAD began 18 scans and 40 guesses with the bonds half made, and refined the lowest, which it also tried at 24 other places. Another learned potential climbed from 32 copies of the lowest tops. DFT tried 3 of the lowest paths, and a lower one may exist. Moves between sites and conformers are taken to be faster than the step. One calculator jumped between all these structures, which is the likely cause of any warning on its trajectory's energy.", "known_errors": ["Against 15 barriers of small molecules on Ru, Rh, Ir and NiAl, derived from measurements (three are those of functionals that match molecular beams, one of them RPBE), the mean absolute error was 0.41 eV (46% of the mean size) in rev-vdW-DF2, 0.50 (55%) in r²SCAN+rVV10, 0.35 (39%) in optB88-vdW and 0.16 (18%) in RPBE. On average rev-vdW-DF2 put the 7 from the gas 0.56 eV (77%) too low, the 5 splittings on the surface 0.29 eV (31%) too low and the 3 recombinations 0.28 eV (22%) too high. In rev-vdW-DF2, 29 differences between them of over 0.2 eV (0.87 on average) were 58% off, and 86% had the right sign. So rev-vdW-DF2 missed our pass mark (0.2 eV and 25%, with differences under 50% off and 85% right in sign). RPBE met it. Trends between faces are barely tested. No measured case had a halogen, a precursor or a large ligand, or was on Mo or a silicide.", "A random 162 steps were searched again on PET-MAD alone, about three times as hard and from another seed. In rev-vdW-DF2 its top was over 0.1 eV lower (about 14% of a typical barrier) in 24, and that much higher in 11. Only 10 of the lower ones were converged saddles that lead to the products, and those were at most 0.5 eV lower.", "As a test of the program alone, VASP made r²SCAN+rVV10 single points on the same structures for 1099 steps of smaller fragments without spin. Its barriers differed from our DFT code's by a mean 0.004 eV (0.6% of their mean size), and by at most 0.03."], "outcome": "The top is a saddle that was converged on DFT's forces, with a negative curvature along its mode. DFT relaxations from its two sides gave the structures before and after it. Those could stop at 0.05 eV/Å, so either may be a shelf and no true minimum.", "rates": {"about": "By transition-state theory, at kT/h over the highest in free energy of the top and the two sides, with no tunnelling, diffusion or count of equivalent paths. Where two fragments meet, a constant is per site, and is to be multiplied by both coverages. The adsorbate's atoms vibrate harmonically on a rigid slab, with imaginary modes and those under 50 cm⁻¹ raised to that, which understates the entropy of what is loosely bound.", "°C": [200, 300, 400], "backward": {"rev-vdW-DF2_zero_point_change_to_the_top_eV": -0.04, "rev-vdW-DF2_prefactor_over_the_top_at_300_°C_per_s": "6.4e+12", "log10_rate_constant_per_s": {"rev-vdW-DF2": [8.2, 9.0, 9.6], "r²SCAN+rVV10": [7.2, 8.2, 8.9], "optB88-vdW": [8.1, 8.9, 9.5], "RPBE": [7.6, 8.5, 9.2], "range": [1.0, 0.8, 0.7], "range_without_RPBE": [1.0, 0.8, 0.7]}}}, "in_rev-vdW-DF2": {"apart": {"CH3*": "C to 1 Si", "SiF*": "Si to 3 Si and 2 Ti"}, "along_the_path": {"before": {"eV_against_the_top_on_the_structures_mesh": -0.73, "parting_C1–Si5_Å": 1.9, "bonded": "Si to 3 Si and 2 Ti; F to 1 Ti"}, "top": {"eV_against_the_top_on_the_structures_mesh": 0.0, "parting_C1–Si5_Å": 3.97, "bonded": "C to 1 Ti; Si to 3 Si and 2 Ti"}, "after": {"eV_against_the_top_on_the_structures_mesh": -0.12, "parting_C1–Si5_Å": 4.29, "bonded": "C to 1 Si and 1 Ti; H to 1 Ti; Si to 3 Si and 2 Ti"}}, "at_the_top": {"bonds_to_the_slab_Å": {"C1–Ti(s)": [2.16], "Si5–Si(s)": [2.36, 2.38, 2.46], "Si5–Ti(s)": [2.73, 2.92]}, "own_bonds_Å": {"C1–H2": 1.1, "C1–H3": 1.1, "C1–H4": 1.13, "Si5–F6": 1.63}, "bader_charge_e": -0.77, "bader_charges_e": {"C1": -0.43, "H2": 0.03, "H3": 0.03, "H4": -0.03, "Si5": 0.51, "F6": -0.87}, "work_function_eV": {"clean": 4.38, "with_it": 4.65}, "d_band_centre_of_the_bonded_atoms_when_clean_eV": 0.95, "largest_move_of_a_slab_atom_Å": 0.23, "wavenumbers_cm-1": "48i 91 113 147 165 213 232 300 386 582 624 803 1160 1297 1398 2645 2981 3038", "structure_Å": "C1 0.00 0.00 1.76; H2 0.99 -0.14 2.22; H3 -0.44 0.94 2.14; H4 -0.64 -0.87 2.13; Si5 -3.50 -1.73 1.04; F6 -3.38 -1.71 2.66; Ti(s) -0.94 -0.81 0.00; Si(s) -2.30 -2.94 -0.60; Si(s) -5.36 -1.59 -0.57; Si(s) -3.53 0.39 -0.04; Ti(s) -4.57 -3.98 -0.09"}}, "notes": ["SiFCH3* has no energy, as it relaxed to SiCH3* + F*."], "run_times": ["a search for a fragment's poses with the learned potential PET-MAD (78 atoms): 807 s on 16 vCPUs (Intel Xeon).", "a search for a step's saddles with the learned potential PET-MAD (78 atoms): 539 s on 16 vCPUs (AMD EPYC).", "rev-vdW-DF2 search for a saddle and its ends in our DFT code, with the learned potential PET-MAD choosing the steps, 2 runs (78 atoms): 566 to 3,813 s each on 16 vCPUs (AMD EPYC, Intel Xeon).", "rev-vdW-DF2 relaxation of a slab in our DFT code (72 atoms): 31 s on 16 vCPUs (AMD EPYC).", "rev-vdW-DF2 single point on a slab in our DFT code, with a search for lower electronic states, 3 runs (72 to 78 atoms): 14 to 382 s each on 16 vCPUs (AMD EPYC).", "r²SCAN+rVV10 single point on a slab in our DFT code, with a search for lower electronic states, 2 runs (72 to 78 atoms): 104 to 369 s each on 16 vCPUs (AMD EPYC, Intel Xeon).", "optB88-vdW single point on a slab in our DFT code, with a search for lower electronic states, 2 runs (72 to 78 atoms): 31 to 122 s each on 16 vCPUs (AMD EPYC, Intel Xeon).", "RPBE single point on a slab in our DFT code, with a search for lower electronic states, 2 runs (72 to 78 atoms): 28 to 40 s each on 16 vCPUs (AMD EPYC, Intel Xeon).", "searches for saddles and their ends with a learned potential, and not DFT (78 atoms): 39 s on one shared H100.", "rev-vdW-DF2 force constants of an adsorbate by finite differences in our DFT code (78 atoms): 343 s on 16 vCPUs (AMD EPYC)."]}